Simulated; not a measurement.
{"formula": "CuSbSe2", "space_group": "Pm", "property": "band gap", "method": {"name": "HSE06, without phonons or spin–orbit coupling, but for the values that name the coupling", "program": "dft", "known_error": "In our tests HSE06 closed several narrow gaps, of up to 0.3 eV, and an optical one of 0.75 eV. A zero can also be false where the real crystal has a lower symmetry."}, "notes": ["The calculation keeps the crystal's symmetry, so it could miss a gap that needs orbitals or charges to order, or atoms to pair.", "The remaining notes are on the crystal's structure and ground state.", "r²SCAN+rVV10 puts Cu's and Ag's filled d levels too high, so such a compound's gap is typically 0.6 to 1.1 eV too narrow, and can close."], "caution": "The crystal's structure or ground state is in some doubt; see the notes after the results.", "structure": {"cell": {"a": 4.221, "b": 4.059, "c": 5.933, "beta": 99.76}, "sites": [["Cu", "1a", 0, 0, 0], ["Sb", "1b", 0.3114, 0.5, 0.5422], ["Se", "1a", 0.7413, 0, 0.6155], ["Se", "1b", 0.2593, 0.5, 0.1094]], "relaxed_in": "r²SCAN+rVV10", "starting_structure": "a calculated one from the Alexandria database"}, "values": {"band_gap_eV": 0.0, "band_gap_with_spin_orbit_eV": 0.0}, "measured": ["Measured on CuSbSe2 (Pnma): band gap 1.09 eV.", "Measured on CuSbSe2 (Pnma): band gap 1.09 eV (approximate value).", "Measured on CuSbSe2 (phase not stated): band gap 1.1 eV (approximate)."], "ground_state": {"method": "r²SCAN+rVV10", "program": "dft", "energy_above_hull_meV_per_atom": 90, "band_gap_eV": 0.0, "band_gap_with_spin_orbit_eV": 0.0, "magnetic_order": "none"}, "notes_on_the_results": {"notes": ["The bands touch, cross or nearly do, so any gap is under 0.05 eV.", "The band edges aren't followed once the gap has closed, so how far the bands overlap or have crossed is unknown.", "When HSE06 is made self-consistent with spin–orbit coupling, any gap is still under 0.05 eV.", "The remaining notes are on the crystal's structure and ground state.", "The crystal lies 90 meV per atom above another structure of this formula, one from the Materials Project in space group Pnma."]}, "run_times": {"this_property": ["HSE06 single point with band energies, 4 runs (4 atoms, 168 k-points): from 18 s (bands at 10 k-points) to 22 s (bands at 9 k-points) on 16 vCPUs, summing to 81 s.", "HSE06 single point (4 atoms, 168 k-points): 15 s on 16 vCPUs (AMD EPYC).", "HSE06+SOC single point with band energies, 7 runs (4 atoms, 168 k-points): from 97 s (bands at 2 k-points) to 3.0 min (bands at 17 k-points) on 16 vCPUs, summing to 15 min.", "Together these used 4.5 vCPU-hours."]}}